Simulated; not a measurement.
{"formula": "La3O2F5", "space_group": "Pnma", "property": "spin–orbit splittings at the band edges", "method": {"name": "r²SCAN with spin–orbit coupling", "program": "dft", "known_error": "In our tests on 11 semiconductors with no atom heavier than tellurium, r²SCAN's split-off energies were typically 5% under the measured ones (in Carrier and Wei, arXiv:cond-mat/0403409), while its gaps are usually too narrow, and its spin splittings have had only one test against measurement (Sakano et al., arXiv:1205.3005)."}, "notes": ["The bands, and so the gap, were made self-consistent with spin–orbit coupling, with no atom moved.", "The crystal has an inversion, which with time reversal keeps every level twofold, so no band's spins are split.", "The remaining notes are on the crystal's structure and ground state.", "The gap of a halide in r²SCAN is typically 25 to 35% too narrow, by our tests."], "structure": {"cell": {"a": 5.9, "b": 17.924, "c": 5.836}, "sites": [["La", "4c", 0.2454, 0.25, 0.0372], ["La", "8d", 0.2081, 0.5951, 0.9685], ["O", "8d", 0.0128, 0.1664, 0.2843], ["F", "4c", 0.3431, 0.25, 0.6196], ["F", "8d", 0.0619, 0.0086, 0.2384], ["F", "8d", 0.1495, 0.1279, 0.8373]], "relaxed_in": "r²SCAN", "starting_structure": "a guess, made by putting other elements into another crystal's structure, and relaxing or resizing it with learned potentials"}, "values": {"r²SCAN_gap_without_the_coupling_eV": 5.62, "r²SCAN_gap_with_the_coupling_eV": 5.58, "valence_top_at": "Γ", "conduction_bottom_at": "Γ", "valence_spin_splitting_meV": 0, "valence_spin_splitting_coefficient_α_eV_Å": 0, "conduction_spin_splitting_meV": 0, "conduction_spin_splitting_coefficient_α_eV_Å": 0}, "ground_state": {"method": "r²SCAN", "program": "dft", "energy_above_hull_meV_per_atom": 18, "magnetic_order": "none"}, "notes_on_the_results": {"notes": ["Without the coupling, neither edge is a threefold level that lies clear of the other bands, so no split-off energy is given."]}, "run_times": {"this_property": ["r²SCAN+SOC single point with band energies (40 atoms, 18 k-points, with a search for the band edges over many further k-points): 88 s on 16 vCPUs (AMD EPYC)."]}}